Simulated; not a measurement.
{"formula": "Zr5Pt1.5Ir1.5", "space_group": "P6_3/mcm", "property": "random alloy", "of": {"alloy": "Zr5(Pt1-xIrx)3", "x": 0.5}, "method": {"name": "r²SCAN on a special quasirandom cell of 64 atoms, at 0 K and without the entropy of mixing", "program": "The DFT code, and icet 4.0 for the arrangement", "known_error": "We have no test on such alloys, and in our tests on eight alloys of two metals, the mixing energy missed the measured or fitted one by 17 meV per atom on average, and by 48 in Cu–Au."}, "notes": ["Neither end member was found to have moments, and the cell was calculated without spin.", "The distances are means over each shared site's 11 nearest atoms.", "The formation energy is relative to ω-Zr (lower in r²SCAN than its usual form), fcc Pt and fcc Ir."], "values": {"mixing_energy_meV_per_atom": -3.6, "interaction_parameter_eV_per_shared_site": -0.038, "formation_energy_eV_per_atom": -0.863, "density_g_per_cm3": 10.98, "volume_Å3_per_atom": 19.61, "volume_above_vegards_law_percent": 0.0, "mean_nearest_neighbour_distances_Å": {"Zr–Pt": 2.9, "Zr–Ir": 2.87, "Pt–Pt": 3.2, "Pt–Ir": 3.2, "Ir–Ir": 3.22}}, "structure": {"cell": {"a": 8.153, "c": 5.451}, "sites": [["Zr", "4d", "1/3", "2/3", 0], ["Zr", "6g", 0.2442, 0, 0.25], [{"Pt": 0.5, "Ir": 0.5}, "6g", 0.6039, 0, 0.25]], "relaxed_in": "r²SCAN", "starting_structure": "one between the relaxed Zr5Pt3 and Zr5Ir3, both begun in the structure of Zr5Pt3, which is a calculated one from the Materials Project"}, "ground_state": {"method": "r²SCAN", "program": "dft", "energy_above_hull_meV_per_atom": 24}, "notes_on_the_results": {"notes": ["By a learned potential, Zr5Pt3 would distort in this structure and gain 2 meV per atom. Its energy and volume leave that out, while the alloy's cell was free to distort, so the mixing energy may be too low, and the departure from Vegard's law may be the distortion's.", "Among measured and predicted phases the hull is of Zr2Ir (Pnma), ZrPt (Cmcm) and Zr2Pt (I4/mcm), and lies 28 meV per atom below the end members in this structure, from which the mixing energy is taken.", "The mixing energy takes the end members on the cell's own k-points, and would be −2.9 meV per atom with them on their usual meshes. In our tests on small cells of metals, the k-points left errors of up to 4 meV per atom in the mixing energy.", "The structure is the supercell's average, in Zr5Pt3's symmetry, and the atoms lie up to 0.10 Å from its sites. A learned potential took the relaxation's first steps, and DFT finished it.", "Another structure of this formula, one from the Materials Project in space group P-62m, lies 6 meV per atom above the crystal."]}, "run_times": {"this_property": ["r²SCAN single point, 11 runs (16 atoms): from 12 s (175 k-points, light settings) to 61 s (175 k-points, spin-polarised, light settings) on 4 vCPUs, summing to 4.9 min.", "r²SCAN single point, 7 runs (spin-polarised, light settings): from 15 s (16 atoms, 175 k-points) to 1.9 min (32 atoms, 100 k-points) on 16 vCPUs (AMD EPYC), summing to 3.8 min.", "r²SCAN relaxation, 2 runs (16 atoms): 13 s (175 k-points, 6 steps) and 17 s (324 k-points, 4 steps) on 16 vCPUs (AMD EPYC).", "r²SCAN single point with band energies (16 atoms, 200 k-points, bands at 78 k-points): 12 s on 16 vCPUs (AMD EPYC).", "r²SCAN single point with density of states (16 atoms, 96 k-points, 768-point k-mesh for the density of states): 9 s on 16 vCPUs (AMD EPYC).", "r²SCAN+SOC single point with density of states (16 atoms, 96 k-points, 768-point k-mesh for the density of states): 45 s on 16 vCPUs (AMD EPYC).", "The learned potential PET-MAD, first guess at the structure, which DFT may not use (16 atoms): 10 s on 4 vCPUs (AMD EPYC).", "r²SCAN single point, 15 runs (16 atoms): from 15 s (175 k-points, light settings) to 84 s (300 k-points) on 4 vCPUs (AMD EPYC), summing to 8.8 min.", "r²SCAN single point, 7 runs: from 10 s (16 atoms, 175 k-points, spin-polarised, light settings) to 3.0 min (64 atoms, 75 k-points) on 16 vCPUs (AMD EPYC), summing to 5.3 min.", "r²SCAN relaxation, 2 runs: 11 s (16 atoms, 175 k-points, 5 steps) and 5.6 min (64 atoms, 40 k-points, 6 steps) on 16 vCPUs (AMD EPYC).", "r²SCAN single point with band energies (16 atoms, 175 k-points, bands at 78 k-points): 16 s on 16 vCPUs (AMD EPYC).", "The learned potential PET-MAD, relaxations of the shaken end members, with the choice of their supercell (64 atoms): 44 s on 4 vCPUs (AMD EPYC).", "icet and the learned potential PET-MAD, search for a special quasirandom structure, and its relaxation to start DFT from (64 atoms): 49 s on 4 vCPUs (AMD EPYC).", "Together these used 5.5 vCPU-hours.", "Of these, the runs added for a random alloy's supercell (methods run: r²SCAN, a learned potential) used 5.3 vCPU-hours.", "A calculation may also rest on runs that weren't added for it.", "Its runs, timed or not, include those on its pure end members."]}}